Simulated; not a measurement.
{"formula": "NbSI", "space_group": "F-43m", "property": "a calculation that gave no result", "of": {"calculation": "magnetocrystalline anisotropy", "settings": {"functional": "r2SCAN", "self-consistent": false}}, "method": {"name": "magnetocrystalline anisotropy, for the crystal as relaxed in r²SCAN+rVV10", "program": "dft"}, "notes": ["The remaining notes are on the crystal's structure and ground state.", "Without a U, r²SCAN+rVV10 can turn an insulating oxide or halide with moments into a metal.", "r²SCAN+rVV10 can give a metal moments that are too large, or that the real one lacks, and can choose the wrong order."], "caution": "The crystal's structure or ground state is in some doubt; see the notes after the results.", "structure": {"cell": {"a": 10.695}, "sites": [["Nb", "16e", 0.0971, 0.0971, 0.0971], ["S", "16e", 0.8746, 0.8746, 0.8746], ["I", "16e", 0.3746, 0.3746, 0.3746]], "relaxed_in": "r²SCAN+rVV10", "starting_structure": "a calculated one from the Materials Project"}, "ground_state": {"method": "r²SCAN+rVV10", "program": "dft", "energy_above_hull_meV_per_atom": 27, "magnetic_order": "ferromagnetic", "kind_of_order_is_decided_in_this_method": false}, "notes_on_the_results": {"notes": ["No orbital moments are given, since the spins' response to spin–orbit coupling could not be solved. By its cubic symmetry the crystal has no anisotropy of second order.", "The remaining notes are on the crystal's structure and ground state.", "The magnetic order is undecided, since the lowest states are too close to rank with confidence.", "A distortion to a lower symmetry strains the crystal by up to 0.4% and shifts atoms by up to 0.03 Å, which is averaged out in the structure that is given.", "Spin–orbit coupling takes the ground state's density of states at the Fermi level from 0.71 to 0.34 per eV per atom. So large a change may come from a sharp peak, and is then unreliable."]}, "run_times": {"this_calculation": ["r²SCAN single point with force-theorem magnetic anisotropy, stopped by an error (12 atoms, 5×5×5 k-mesh, spin-polarised): 1.8 min on 16 vCPUs (Intel Xeon)."]}}